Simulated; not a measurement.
{"formula": "Mg2NF", "space_group": "I4_1/amd", "property": "point defect", "of": {"defect": "V on Mg's site"}, "method": {"name": "HSE06 supercell at one k-point, with the atoms held where r²SCAN left them after a search in PBEsol, and corrected for its size", "program": "VASP 6.6.1, with our DFT code for the band gap and the permittivities, and pydefect 0.10.1 for the correction", "known_error": "Twelve levels of V to Ni in five semiconductors, none an oxide or halide, lay 0.2 eV too near the valence band on average and up to 0.75."}, "notes": ["Charges from +3 to −1 were calculated, in a supercell of 72 atoms whose images lie 10.1 Å apart. There, at one mean-value k-point, away from Γ, VASP relaxed 26 defect structures with PBEsol, and then, with r²SCAN, the best at each charge that the defect held. A relaxation stops, often at its first step in the second functional, once it is predicted to gain under 4 meV more in the first or 8 meV in the second, and that gain is counted. One that runs out of steps may have up to 50 meV left. The size correction (after Kumagai and Oba) uses a static permittivity of 9.0 to 12.5 by axis.", "VASP then ran HSE06 on five of the defect's structures and on the perfect cell, with the atoms held. Those are the states that were stable in r²SCAN or might become so, with any other spin that lay lowest in PBEsol but that neither of the two could hold, and the hybrid hasn't tested any other charge. The valence-band top is the perfect cell's highest level, moved by r²SCAN's step from its k-point to the true top, and the gap of 3.6 eV is HSE06's by our DFT code.", "Only the nearest neighbours are listed, so longer bonds may be left out.", "The remaining notes are on the crystal's structure and ground state.", "The gap in r²SCAN is typically 20 to 30% too narrow, by our tests."], "caution": "Some of these results are doubtful; see the notes after them.", "values": {"host_band_gap_eV": 3.6, "stable_charges": [3, 2, 1, 0], "transition_levels": [{"charges": "+3/+2", "above_valence_band_eV": 0.08, "below_conduction_band_eV": 3.52}, {"charges": "+2/+1", "above_valence_band_eV": 1.7, "below_conduction_band_eV": 1.9}, {"charges": "+1/0", "above_valence_band_eV": 2.44, "below_conduction_band_eV": 1.16}]}, "structure": {"origin_choice": 2, "cell": {"a": 4.173, "c": 10.054}, "sites": [["Mg", "8e", 0, 0.25, 0.0874], ["N", "4a", 0, 0.75, 0.125], ["F", "4b", 0, 0.25, 0.375]], "relaxed_in": "r²SCAN", "starting_structure": "a calculated one from the Materials Project"}, "ground_state": {"method": "r²SCAN", "program": "our DFT code", "energy_above_hull_meV_per_atom": 4, "magnetic_order": "none"}, "notes_on_the_results": {"notes": ["As the Fermi level rises through the gap, the defect's charge goes from +3 to +2, then +1, then 0. (+3/+2) lies 0.08 eV above the valence-band top and 3.52 eV below the conduction-band bottom. (+2/+1) lies 1.70 eV above the valence-band top and 1.90 eV below the conduction-band bottom. (+1/0) lies 2.44 eV above the valence-band top and 1.16 eV below the conduction-band bottom. No negative state was found to be stable in the gap (though the crossing (0/−1) lies only 0.05 eV inside the conduction band).", "Counting from the valence-band top, the study from r²SCAN's energies, in the same gap, has (+3/+2) at 0.53 eV; (+2/+1) at 2.02 eV; (+1/0) at 2.64 eV; (0/−1) at 3.58 eV.", "At a charge of +3, it has 3 N at 1.76 to 1.85 Å and 2 F at 2.05 Å, where Mg had 3 N at 2.13 Å and 2 F at 2.12 Å. At a charge of +2, with one unpaired electron and 88% of the atoms' spin on one V, it has 3 N at 1.90 to 1.93 Å and 2 F at 2.08 Å, where Mg had 3 N at 2.13 Å and 2 F at 2.12 Å. At a charge of +1, with two unpaired electrons and 90% of the atoms' spin on one V, it has 3 N at 1.95 to 1.98 Å, where Mg had 3 N at 2.13 Å and 2 F at 2.12 Å (of which 2 F are now 2.51 Å away). At a charge of 0, with three unpaired electrons and 94% of the atoms' spin on one V, it has 3 N at 2.01 to 2.09 Å, where Mg had 3 N at 2.13 Å and 2 F at 2.12 Å (of which 2 F are now 2.54 Å away).", "At a charge of +3, HSE06 leaves a force of 0.9 eV/Å, net of any in the perfect cell, on an atom, so that state might gain up to some tenths of an eV by relaxing.", "Where V has a partly filled d or f shell, its levels are less sure, since its structures and spins come from semilocal functionals, and a hybrid too can misplace such a shell. That near the valence-band top, and at so high a charge, (+3/+2) may not lie in the gap at all, given the error of the correction for the cell's size.", "In r²SCAN another spin lay about as low at a charge of +1. The hybrid may not have been run with that spin, so such a charge may be more stable than it seems here.", "HSE06 often makes so wide a gap too narrow, by a few tenths of an eV or, in the widest, by over 2 eV, so levels may lie further from one edge or both than is given, and one just inside the true gap may be missed."]}, "run_times": {"this_property": ["Our DFT code, r²SCAN single point (8 atoms, 128 k-points): 5 s on 4 vCPUs (AMD EPYC).", "Our DFT code, HSE06 single point with band energies (8 atoms, 147 k-points, bands at 2 k-points): 20 s on 16 vCPUs (AMD EPYC).", "Our DFT code, r²SCAN single point with band energies (8 atoms, 243 k-points, bands at 4 k-points): 4 s on 4 vCPUs (AMD EPYC).", "Our DFT code, r²SCAN DFPT Γ-point phonons, permittivity and Born charges with their ground state (8 atoms, 200 k-points, further k-points of its own for the field's response): 12 s on 16 vCPUs (AMD EPYC).", "pydefect, finite-size charge corrections, 32 runs: 2 to 3 s each on 4 vCPUs, summing to 72 s.", "Its runs, timed or not, include those on the perfect crystal, and the semilocal search for the defect's structures."]}}